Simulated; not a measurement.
{"formula": "Mg5IrAg4", "space_group": "P4/mmm", "property": "Mössbauer parameters", "of": {"nucleus": "193Ir"}, "method": {"name": "r²SCAN", "program": "dft", "known_error": "These runs use's own PAW data, which differ from the ground state's."}, "notes": ["Spin–orbit coupling is left out, which can move the gradients at and beside Ir. In our tests it moved some heavy elements' by next to nothing, and Bi's in Bi₂Se₃ by over half."], "values": {"sites": {"Ir": {"isomer_shift_mm_per_s": -0.31, "quadrupole_splitting_mm_per_s": 1.35, "Vzz_1e21_V_per_m2": 8.76, "asymmetry": 0, "Vzz_axis": "along c"}}}, "structure": {"cell": {"a": 3.22, "c": 16.669}, "sites": [["Mg", "1a", 0, 0, 0], ["Mg", "2g", 0, 0, 0.2062], ["Mg", "2g", 0, 0, 0.4139], ["Ir", "1d", 0.5, 0.5, 0.5], ["Ag", "2h", 0.5, 0.5, 0.103], ["Ag", "2h", 0.5, 0.5, 0.3098]], "relaxed_in": "r²SCAN", "starting_structure": "a calculated one from the Alexandria database"}, "ground_state": {"method": "r²SCAN", "program": "dft", "energy_above_hull_meV_per_atom": 2, "magnetic_order": "none"}, "notes_on_the_results": {"notes": ["The parameters are for atoms at rest. Velocities are for the γ ray of 73 keV. The splitting has the sign of eQVzz, for the ground level's tabulated quadrupole moment Q of +751 mb (Stone, IAEA, INDC(NDS)-0833, 2021).", "By Löwdin's projections in the DFT code, Ir's d orbitals hold 8.68 electrons, and dxy + dx²−y² − (dxz + dyz)/2 − dz² is −0.11, with z along the axis of Vzz. These counts move charge from anions to cations, so they compare only between sites with like neighbours, and to about 0.03 electron. A positive imbalance makes Vzz more positive, but uneven p orbitals, which aren't counted, often outweigh it.", "The isomer shift is against Ir metal, from the density at the nucleus by a straight line that is fitted to the measured shifts of 7 sites. So few sites make the known error itself unsure, and five of them are complex ions, which we calculated in salts of our own choice."]}, "run_times": {"this_property": ["r²SCAN single point with electric field gradients (10 atoms, 2,352 k-points): 4.2 min on 4 vCPUs (Intel Xeon).", "r²SCAN single point with electric field gradients on a coarser k-mesh as a check (10 atoms, 1,176 k-points): 31 s on 4 vCPUs (Intel Xeon).", "r²SCAN single point (10 atoms, 484 k-points): 18 s on 4 vCPUs (AMD EPYC).", "Together these used 20 vCPU-minutes."]}}